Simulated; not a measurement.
{"formula": "Rb2S2", "space_group": "P-62m", "property": "lattice thermal conductivity", "of": {"temperature_K": 300}, "method": {"name": "the phonons' Boltzmann equation with three-phonon, four-phonon and isotope scattering, and wave-like tunnelling between branches, on forces from r²SCAN+rVV10", "program": "The DFT code, phono3py 4.13 and FourPhonon 1.3, with our own scripts for the force constants", "known_error": "In our test of r²SCAN near 300 K on 7 crystals with such strongly damped phonons, it was typically a factor of 1.4 from the measured value, and mostly too low."}, "notes": ["The conductivity is a mean over directions, for the perfect lattice as it is at 0 K, whether or not that survives to this temperature.", "The force constants were fitted to the forces in 90 randomly displaced supercells, with Born charges found by perturbation theory with r²SCAN.", "The strongest bonds set the cubic forces' share, which says little of a loosely held atom.", "The carriers' medians are weighted by the heat that each mode carries, and that of the free path needn't be the product of the other two. These medians follow whichever modes still carry the heat, so more scattering can raise them.", "Branches are counted from the lowest at each wavevector.", "The phonons' mesh has 891 wavevectors, and a listed mode's share of the heat is that of all its equivalent wavevectors together. The modes nearest Γ also stand for the longer waves that the mesh misses, so their shares, and those of the lowest frequencies, depend on the mesh.", "Tunnelling between branches is in the conductivity, and is left out of the shares of the heat and of the medians.", "An element's sites are numbered in the order in which the structure lists them.", "Wavevectors q are in the reciprocal axes of the conventional cell.", "The remaining notes are on the crystal's structure and ground state.", "The gap in r²SCAN+rVV10 is typically 20 to 30% too narrow, by our tests."], "caution": "Some of these results are doubtful; see the notes after them.", "structure": {"cell": {"a": 8.855, "c": 5.981}, "sites": [["Rb", "3f", 0.3054, 0, 0], ["Rb", "3g", 0.6408, 0, 0.5], ["S", "2e", 0, 0, 0.3228], ["S", "4h", "1/3", "2/3", 0.1786]], "relaxed_in": "r²SCAN+rVV10", "starting_structure": "a calculated one from the Materials Project"}, "values": {"conductivity_W_per_m_K": 1.1, "conductivity_by_axis_W_per_m_K": {"a": 1.2, "b": 1.2, "c": 0.98}, "isotopically_pure_conductivity_W_per_m_K": 1.1, "conductivity_in_100_nm_grains_W_per_m_K": 0.9, "conductivity_by_axis_within_one_100_nm_grain_W_per_m_K": {"a": 0.95, "b": 0.95, "c": 0.81}, "frequency_below_which_heat_is_carried_in_100_nm_grains_cm-1": {"50%": 35, "90%": 70}, "percent_of_heat_by_the_lowest_three_branches_in_100_nm_grains": 71, "lattice_thermal_diffusivity_mm2_per_s": 0.97, "isochoric_heat_capacity_MJ_per_m3_K": 1.16, "heat_carriers": {"median_free_path_nm": 18, "median_speed_km_per_s": 1.7, "median_lifetime_ps": 9.5, "percent_of_heat_capacity_that_carries_half_the_heat": 1.4}, "frequency_below_which_heat_is_carried_cm-1": {"50%": 32, "90%": 64}, "percent_of_heat_by_frequency_cm-1": {"0 to 10": 4, "10 to 20": 24, "20 to 30": 19, "30 to 40": 19, "40 to 50": 14, "50 to 60": 8, "60 to 70": 4, "70 to 80": 2, "80 to 90": 1, "over 90": 5}, "percent_of_heat_by_branch": {"1": 34, "2": 15, "3": 28, "4": 4, "5": 2, "6": 2, "7 to 36": 16}, "modes_that_carry_the_most_heat": [{"branch": 3, "at": "q = (1/9, 0, 0)", "equivalent_wavevectors": 6, "frequency_cm-1": 16, "speed_km_per_s": 3.3, "lifetime_ps": 44, "percent_of_heat": 5.9}, {"branch": 1, "at": "q = (1/9, 0, 1/11)", "equivalent_wavevectors": 12, "frequency_cm-1": 10, "speed_km_per_s": 1.5, "lifetime_ps": 86, "percent_of_heat": 4.0}, {"branch": 1, "at": "q = (1/9, 0, 0)", "equivalent_wavevectors": 6, "frequency_cm-1": 8, "speed_km_per_s": 1.6, "lifetime_ps": 86, "percent_of_heat": 2.6}, {"branch": 3, "at": "q = (1/9, 0, 1/11)", "equivalent_wavevectors": 12, "frequency_cm-1": 23, "speed_km_per_s": 3.3, "lifetime_ps": 11, "percent_of_heat": 2.6}, {"branch": 3, "at": "q = (0, 0, 1/11)", "equivalent_wavevectors": 2, "frequency_cm-1": 14, "speed_km_per_s": 2.8, "lifetime_ps": 55, "percent_of_heat": 2.0}, {"branch": 3, "at": "q = (1/9, 1/9, 0)", "equivalent_wavevectors": 6, "frequency_cm-1": 28, "speed_km_per_s": 3.3, "lifetime_ps": 18, "percent_of_heat": 1.9}, {"branch": 3, "at": "q = (1/9, 1/9, 1/11)", "equivalent_wavevectors": 12, "frequency_cm-1": 33, "speed_km_per_s": 3.2, "lifetime_ps": 8.3, "percent_of_heat": 1.6}, {"branch": 3, "at": "q = (2/9, 1/9, 1/11)", "equivalent_wavevectors": 24, "frequency_cm-1": 45, "speed_km_per_s": 2.8, "lifetime_ps": 5.8, "percent_of_heat": 1.5}], "heat_capacity_weighted_anharmonic_linewidth_percent_of_frequency": 7.4, "that_linewidth_without_four_phonon_scattering_percent": 4.8, "cubic_forces_at_classical_thermal_displacements_percent_of_harmonic": 29, "four_phonon_percent_of_heat_carrying_phonons_scattering": 14, "tunnelling_percent_of_conductivity": 14}, "ground_state": {"method": "r²SCAN+rVV10", "program": "dft", "energy_above_hull_meV_per_atom": 0, "magnetic_order": "none"}, "notes_on_the_results": {"notes": ["The conductivity would be 15% higher without four-phonon scattering, and 1% lower in the relaxation-time approximation.", "Our own correction for the longest sound waves, which phono3py's mesh samples poorly, gives 8% of the conductivity.", "The grains' walls are taken to scatter every phonon. The conductivity in grains includes 0.16 W/(m K) of tunnelling, which was calculated again with the walls' scattering added to the modes' widths. The values by axis within one grain include tunnelling.", "Tunnelling isn't calculated again for the mean values without four-phonon scattering and with one isotope of each element, but is held at 0.16 W/(m K).", "By the fitted force constants, the lowest optical mode at Γ is 52 cm⁻¹, moving the atoms mostly along c, with 84% of its kinetic energy on Rb (74% on Rb1) and 16% on S (11% on S1); and the lowest mode of the waves that double the cell, at L, is 35 cm⁻¹, with 76% of its kinetic energy on Rb (38% on Rb1 and 38% on Rb2) and 24% on S (12% on S1 and 12% on S2). Under 40 cm⁻¹ the fit can be off by tens of cm⁻¹, and can hide a weak instability. A mode can be low because its atoms are heavy, so these shares needn't show which atom is held most loosely.", "At 300 K its phonons are strongly damped. Heat then also shifts their frequencies, which is left out, and can change the value by a third or more.", "A separate calculation of its harmonic spectrum, by frozen waves, found no imaginary mode at its own wavevectors."]}, "run_times": {"this_property": ["Drawing of randomly displaced supercells: 1 s on 4 vCPUs (AMD EPYC).", "r²SCAN+rVV10 single point, 94 runs: from 9 s (48 atoms, 4 k-points) to 31 s (60 atoms, 9 k-points) on 16 vCPUs (AMD EPYC), summing to 24 min.", "r²SCAN DFPT permittivity and Born charges with their ground state (12 atoms, 45 k-points, further k-points of its own for the field's response): 17 s on 16 vCPUs (AMD EPYC).", "phono3py and FourPhonon, phonon Boltzmann transport with three-phonon scattering and randomly sampled four-phonon processes, after a fit of force constants to given forces (12 atoms, 891 three-phonon q-points): 2.3 min on 16 vCPUs (AMD EPYC).", "Together these used 7.0 vCPU-hours."]}}